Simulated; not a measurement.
{"formula": "Na2Tm2US6", "space_group": "C2/m", "property": "band gap", "method": {"name": "HSE06, without phonons or spin–orbit coupling", "program": "our DFT code", "known_error": "We have no test on such magnets, and in our tests on four magnetic dioxides of actinides HSE06 missed the measured gap by 0.3 eV on average."}, "notes": ["Whether the gap is direct is judged in the zone of the magnetic cell, which is twice as large as the crystal's primitive cell and folds its bands.", "Real 4f levels can lie within the gap, and absorb light below it.", "The gap with spin–orbit coupling isn't calculated, since our PAW files with 4f electrons in the core are only scalar-relativistic.", "Spin–orbit coupling, which is left out, splits a partly filled f shell, and may change this gap markedly.", "The remaining notes are on the crystal's structure and ground state.", "Tm is calculated as trivalent, with its 4f electrons held in the core, so their moment and levels are left out. Its PAW file is pslibrary's, regenerated with an added f projector that was set by agreement with VASP.", "A partly filled 5f shell has several states in r²SCAN, and a calculation can end in one that is up to 0.1 eV per atom above the lowest, with another gap and another ranking of the magnetic orders.", "The ground state's moments on uranium are the spins alone, without the orbital moments that spin–orbit coupling brings. The real moments on uranium, and their order, may be quite different, or they may vanish.", "r²SCAN puts the filled 5f levels of uranium too high and the empty ones too low, so the real gap may be much wider than r²SCAN's.", "r²SCAN can choose the wrong magnetic order, or give one to a crystal that really has none."], "caution": "The crystal's structure or ground state is in some doubt; see the notes after the results.", "values": {"band_gap_eV": 2.81, "gap_type": "indirect", "least_direct_gap_eV": 2.86, "band_gap_with_spin_orbit_eV": null}, "structure": {"cell": {"a": 6.829, "b": 11.879, "c": 7.018, "beta": 108.89}, "sites": [["Na", "4g", 0, 0.1685, 0], ["Tm", "4h", 0, 0.3337, 0.5], ["U", "2c", 0, 0, 0.5], ["S", "4i", 0.2579, 0, 0.2797], ["S", "8j", 0.2383, 0.1695, 0.7205]], "relaxed_in": "r²SCAN", "starting_structure": "a calculated one from the Alexandria database"}, "ground_state": {"method": "r²SCAN", "program": "our DFT code", "energy_above_hull_meV_per_atom": 25, "band_gap_eV": 0.96, "magnetic_order_without_4f_moments": "antiferromagnetic", "kind_of_order_is_decided_in_this_method": false}, "notes_on_the_results": {"notes": ["The remaining notes are on the crystal's structure and ground state.", "The magnetic order is undecided, since the lowest states are too close to rank with confidence.", "The gap depends on the order: in r²SCAN and on the same k-points, another state, with a net moment of 2.0 μB per formula unit, has a gap that is 0.11 eV narrower.", "In its magnetic order, a distortion strains the crystal by up to 0.3%, which is averaged out in the structure that is given."]}, "run_times": {"this_property": ["Our DFT code, HSE06 single point with band energies, 2 runs (22 atoms, 18 k-points, bands at 3 k-points, spin-polarised): 15 min each on 32 vCPUs (AMD EPYC).", "Our DFT code, PBEsol+U single point, 2 runs (22 atoms, 6 k-points, spin-polarised): 13 to 72 s each on 4 vCPUs (AMD EPYC).", "Our DFT code, PBEsol+U single point (22 atoms, 6 k-points, spin-polarised): 1.7 min on 16 vCPUs (AMD EPYC).", "Our DFT code, PBEsol+U search for the lowest filling of the orbitals (22 atoms, 6 k-points, spin-polarised, light settings): 4.1 min on 4 vCPUs (AMD EPYC).", "Together these used 17 vCPU-hours."]}}